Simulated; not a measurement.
{"formula": "NbIrSn", "space_group": "F-43m", "property": "band gap under pressure", "method": {"name": "r²SCAN, from cells of slightly less and more volume with the shape and atoms relaxed, at 0 K", "program": "dft", "known_error": "In our tests of r²SCAN on nine mostly stiff crystals without moments, the gap's dE/d ln V was on average 1.0 eV from the measured one and its dE/dP 7 meV per GPa, though a soft crystal's error per GPa can be many times that."}, "notes": ["The slopes leave out spin–orbit coupling, which can change them.", "The remaining notes are on the crystal's structure and ground state.", "In an intermetallic compound, boride, carbide or silicide of a transition metal, the gap in r²SCAN can be too wide as well as too narrow."], "caution": "Some of these results are doubtful; see the notes after them.", "values": {"gap_slope_with_pressure_meV_per_GPa": -0.6, "gap_slope_with_log_volume_eV": 0.1, "least_direct_gap_slope_with_log_volume_eV": -0.11, "hydrostatic_bulk_modulus_GPa": 187}, "structure": {"cell": {"a": 6.202}, "sites": [["Nb", "4a", 0, 0, 0], ["Ir", "4c", 0.25, 0.25, 0.25], ["Sn", "4b", 0.5, 0.5, 0.5]], "relaxed_in": "r²SCAN", "starting_structure": "a calculated one from the Alexandria database"}, "ground_state": {"method": "r²SCAN", "program": "dft", "energy_above_hull_meV_per_atom": 0, "band_gap_eV": 0.87, "band_gap_with_spin_orbit_eV": 0.82, "magnetic_order": "none"}, "notes_on_the_results": {"notes": ["With 2% less and more volume (steps of 0.02 in ln V), and the shape and atoms relaxed, the pressure changes by +3.92 and −3.58 GPa, which is a bulk modulus of 187 GPa.", "The r²SCAN gap changes by −3 meV when squeezed and by +1 meV when stretched, so dE/d ln V is 0.10 eV and dE/dP is −0.6 meV per GPa. The two sides differ, so that slope is rough.", "The least direct gap changes by +1 meV when squeezed and by −3 meV when stretched, so its dE/d ln V is −0.11 eV and its dE/dP is 0.6 meV per GPa. The two sides differ, so that slope is rough.", "A slope of under 1 eV in the volume is within the method's error, so even its sign is unsure."]}, "run_times": {"this_property": ["r²SCAN relaxation in a fixed cell, 3 runs (3 atoms, 9×9×9 k-mesh, 1 step): 7 to 8 s each on 4 vCPUs (AMD EPYC), summing to 23 s.", "r²SCAN single point with band energies, 3 runs (3 atoms, 7×7×7 k-mesh, bands at 34 k-points): 6 s each on 4 vCPUs (AMD EPYC), summing to 18 s.", "Together these used 2.7 vCPU-minutes."]}}